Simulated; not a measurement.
{"material": "amorphous Si₇₂Y₂₁Al₇ oxynitride with 50% N", "nominal_atomic_percent": {"Al": 2.81, "N": 29.9, "O": 29.9, "Si": 28.94, "Y": 8.44}, "how_its_cells_were_made": "The learned potential PET-MAD-S 1.6 cooled 6 melts of about 97 atoms (starting temperature 3900 to 4200 K) at 85 to 91 K/ps, with its pressure corrected to DFT's, to 45% of their starting temperature, and then to 300 K in a few ps. VASP, in r²SCAN+rVV10 without spin, then relaxed each glass's atoms and volume at 0 K. Springs kept the hot anions from pairing. So fast a quench leaves more disorder than a real glass has, and the composition may really crystallise or unmix.", "cell": "Number 3 of 6. One cell's values scatter about the glass's.", "atoms_in_the_cell": {"Al": 2, "N": 29, "O": 29, "Si": 28, "Y": 9}, "structure": {"method": "A learned potential's quench, last relaxed in r²SCAN+rVV10 by our DFT code.", "cubic_cell_side_angstrom": 10.534, "positions_angstrom": {"Al": [[1.87, 9.06, 9.28], [8.46, 8.63, 7.49]], "N": [[9.08, 7.55, 1.09], [6.08, 5.9, 7.75], [3.25, 3.26, 4.72], [2.12, 0.58, 1.53], [5.4, 7.45, 5.18], [8.23, 1.28, 5.72], [2.28, 6.52, 1.42], [0.57, 7.33, 7.04], [6.63, 3.48, 1.64], [4.51, 1.86, 2.54], [2.3, 7.28, 9.03], [7.54, 4.38, 9.53], [6.29, 2.47, 4.39], [9.28, 7.86, 8.93], [10.08, 0.55, 2.0], [0.6, 8.75, 2.63], [7.2, 3.82, 6.57], [7.64, 7.6, 6.23], [3.01, 7.7, 3.81], [1.22, 10.09, 7.94], [4.97, 0.75, 7.84], [6.69, 1.74, 9.78], [8.54, 10.21, 10.5], [5.99, 9.53, 9.81], [1.21, 9.48, 5.14], [2.72, 5.3, 6.67], [9.54, 9.66, 6.46], [4.52, 4.98, 2.86], [4.62, 7.32, 0.23]], "O": [[8.89, 3.58, 4.51], [7.36, 0.98, 2.23], [7.72, 10.33, 7.97], [3.38, 5.11, 10.01], [0.17, 6.95, 4.27], [9.87, 1.5, 7.95], [2.13, 5.37, 3.78], [4.49, 9.93, 1.48], [6.86, 6.04, 1.57], [2.47, 3.38, 1.91], [3.13, 7.97, 6.53], [4.65, 3.38, 8.59], [6.89, 5.16, 4.07], [7.95, 7.42, 3.56], [0.54, 9.24, 0.06], [5.42, 8.68, 7.47], [1.29, 2.08, 9.51], [1.83, 2.05, 7.03], [8.88, 2.36, 0.55], [4.09, 1.58, 10.4], [0.4, 1.77, 4.29], [8.95, 5.6, 7.48], [10.47, 4.01, 2.65], [7.12, 9.66, 4.49], [0.57, 4.21, 5.31], [0.46, 5.29, 9.02], [3.47, 9.64, 9.42], [4.1, 9.97, 5.09], [6.56, 8.59, 1.72]], "Si": [[0.6, 9.09, 6.69], [0.96, 1.23, 8.16], [7.2, 0.12, 9.58], [3.17, 6.23, 2.84], [7.69, 2.82, 5.33], [5.05, 1.91, 9.1], [6.22, 2.11, 2.71], [1.31, 8.2, 4.01], [8.93, 0.6, 7.03], [7.49, 4.81, 7.9], [3.07, 6.67, 10.46], [2.19, 4.57, 5.21], [7.47, 3.09, 0.05], [10.44, 3.29, 4.1], [0.86, 10.02, 1.62], [9.41, 8.67, 10.42], [6.03, 7.31, 6.86], [4.81, 9.76, 8.58], [8.67, 0.84, 1.22], [7.64, 7.44, 1.9], [10.17, 6.47, 8.31], [6.97, 8.1, 4.72], [3.89, 8.33, 5.11], [3.76, 0.84, 1.3], [3.64, 3.35, 2.99], [6.26, 4.91, 2.59], [2.25, 6.85, 7.34], [5.3, 8.79, 0.66]], "Y": [[2.4, 1.04, 5.18], [2.35, 3.9, 8.57], [5.51, 5.38, 9.97], [0.79, 2.42, 1.13], [9.05, 5.85, 5.23], [5.26, 4.55, 5.59], [0.22, 6.32, 2.07], [5.94, 0.51, 5.75], [9.58, 10.34, 4.15]]}}, "density": {"method": "The volume that VASP's r²SCAN+rVV10 gave after the learned potential's quench.", "known_error": "It was 4% from the measured density (root mean square) in 45 oxide glasses and dense films.", "g_per_cm3": 3.57}, "thermal_conductivity": {"method": "Calculated by the harmonic theory of Allen and Feldman, in r²SCAN+rVV10 without spin, by our plane-wave PAW DFT code. That relaxed the cell's atoms again at its volume, to 0.003 eV/Å, and found its force constants by perturbation theory, at 500 eV and Γ. They were interpolated to 4×4×4 wavevectors, with the long-ranged forces of the Born charges. A mode's diffusivity sums its couplings to the others by the heat flux, and we gave that sum's delta function a Gaussian's standard deviation of 1.6 meV, which is four spacings of the lower half of the modes. The modes have Bose–Einstein statistics, and the structure is frozen at every temperature. Anharmonicity, the long free paths of sound waves, any electrons' heat and a film's interfaces are left out.", "known_error": "It usually reads low, and it failed its check on films. For about 55 bulk oxide glasses at room temperature, it gave a median 0.8 of the measured value, and 0.65 to 1.1 for eight in ten. About a quarter of those were measured as diffusivities, which we multiplied by our own heat capacities. For 19 oxide and nitride films the median was 0.8 too, but that range was 0.5 to 1.6, and it predicted the changes between one laboratory's films no better than assuming none. In–Zn and In–Ga–Zn oxides read 0.45 to 0.75, and no oxide of Hf or Zr could be checked. Other temperatures are nearly unchecked, and the cold values can be much lower still, as Si₃N₄'s was at 100 K.", "at_300_k_w_per_m_k": 1.01, "along_x_y_and_z_at_300_k_w_per_m_k": [1.04, 0.967, 1.03], "by_temperature_w_per_m_k": {"100 K": 0.415, "150 K": 0.634, "200 K": 0.799, "250 K": 0.922, "300 K": 1.01, "400 K": 1.14, "500 K": 1.21, "600 K": 1.25}}, "dielectric_response": {"method": "Perturbation theory in r²SCAN+rVV10 by our DFT code, on a shifted 2×2×2 mesh, with the ions' part from the harmonic modes at Γ. One soft mode can dominate that part in a cell.", "known_error": "These weren't themselves checked against measurements. In 356 oxide cells both constants were a median 2% above those of a method in VASP, whose static constant erred by about 25% against measured oxides. That one was 1.6 to 1.8 times too high for five of nine films with much La or Zr, and only 0.4 to 0.6 of the four highest measured constants, those of Nb₂O₅, SrTa₂O₆, LaLuO₃ and a bismuth borate.", "electronic_dielectric_constant": 3.68, "static_dielectric_constant": 11.2, "mean_born_charges_e": {"Al": 2.77, "N": -2.42, "O": -2.07, "Si": 3.26, "Y": 3.7}}, "run_times": ["r²SCAN+rVV10 relaxation, perturbation theory with a field and Allen–Feldman sums in our DFT code (97 atoms): 362 s on 16 vCPUs (AMD EPYC)."]}